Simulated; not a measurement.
{"title": "First ligand exchange, on AlN(10-10), with one OH on each top Al and one H on each top N: Hf(NMe₂)₄ binds at O–H and loses NMe₂ as HNMe₂", "sort": "first ligand exchange", "process": "Steps of this sort occur in a precursor's half-cycle of atomic layer deposition. These molecules and this surface are one of many combinations that were calculated for comparison, and need not be a working process.", "equation": "O–H* + Hf(NMe₂)₄ → O–Hf(NMe₂)₃* + HNMe₂", "notation": "A star marks what is bound to the surface. NMe₂ is dimethylamido.", "surface": "AlN(10-10), with one OH on each top Al and one H on each top N", "molecules": ["Hf(NMe₂)₄, tetrakis(dimethylamido)hafnium (TDMAH)", "HNMe₂, dimethylamine"], "series": [{"series": "on several surfaces: Hf(NMe₂)₄ binds at X–H and loses NMe₂ as HNMe₂", "what_changes": "the surface", "here": "AlN(10-10), with one OH on each top Al and one H on each top N"}, {"series": "on AlN(10-10), with one OH on each top Al and one H on each top N: M(NMe₂)₄ binds at O–H and loses NMe₂ as HNMe₂", "what_changes": "the central atom M", "here": "Hf"}, {"series": "on AlN(10-10), with one OH on each top Al and one H on each top N: HfL₄ binds at O–H and loses L as HL", "what_changes": "the ligand L", "here": "NMe₂"}], "method": {"slab": "The slab was cut from the bulk crystal, with 4 bilayers and the same ending on its back. That and the lowest 2 bilayers are held. The best arrangements from annealing with the learned potential PET-MAD-S were at most 0.01 eV lower in DFT. The cell has r²SCAN+rVV10's own lattice constants. For this record DFT relaxed all but the 66 held atoms of the slab's 132 (Al₄₈N₄₈H₂₄O₁₂), in a periodic cell of 10.56 by 9.95 Å at 118° (0.93 nm²) that is 32.5 Å high.", "dft": "Plane-wave PAW DFT in our DFT code, with a cutoff of 540 eV (around which the plane waves fade out), the Γ point alone, Gaussian smearing of 0.01 eV and a dipole correction. Each gas is one molecule in a box, at the same cutoff. Structures were converged on r²SCAN+rVV10's own forces, to 0.03 eV/Å unless a doubt says otherwise, by our optimiser, in which a learned potential only chooses the next point. Each energy is then a single point with a search for lower electronic states, magnetic ones included. The values in HSE06-D3(BJ), rev-vdW-DF2, RPBE and ωB97M-V are such single points on r²SCAN+rVV10's structures, and not those methods' own minima or saddles. RPBE has no dispersion term, so can put a state that dispersion binds, as it does a large adsorbed molecule, far too high.", "search": "Paths were searched with the potential PET-MAD (PET-MAD-S 1.6, learned from r²SCAN without spin), with D3(BJ) added. From 8 choices of reacting atoms it relaxed 244 poses with the bonds half made, tried to climb from 35 of them to saddles, and drove the bonds from 20 other starts, and found 49 paths, repeats included. The choices were of these sorts: at an OH bonded to one Al, with that group's own hydrogen; at an OH bonded to one Al, with the proton of a neighbour, an OH bonded to one Al; at an OH bonded to one Al, with that group's own hydrogen, from a start that also touches an OH bonded to one Al. A second learned potential made 161 further searches for saddles and relaxed 200 poses of the adsorbed gas. 8 of the lowest paths were then tried in DFT. The record gives one that runs downhill from the gas if there is one, and otherwise the lowest, preferring those without side reactions. A lower path, or another reaction altogether, may exist. Any barrier between the gas and the path's start wasn't searched for in DFT.", "zero_point_terms": "They are harmonic, from the vibrations of 19 atoms at and around the reacting bonds, with all the others held. Each is for r²SCAN+rVV10's own states, and needn't suit a method whose value is between others. None is given for a value whose free molecule isn't wholly among those atoms.", "warnings": "The optimiser's points go through the program's interface for dynamics, which can warn of a trajectory's energy whenever the search jumps to an unrelated structure. A real change of electronic state at a given structure shows against its single point, and is then listed as a doubt."}, "known_errors": ["This sort of step missed our check against measurements. Against 4 measured apparent activation energies, of silanes with silica's OH and of water with Al–CH₃, with zero-point terms added, r²SCAN+rVV10 was off by 0.27 eV on average (31% of their mean size), and too low in 2. On the same structures the error was 0.26 eV (30%) in HSE06-D3(BJ), 0.28 eV (33%) in rev-vdW-DF2, 0.48 eV (56%) in RPBE. Of 5 differences over 0.3 eV between those cases, r²SCAN+rVV10 had the right sign in 3, and was off by 0.45 eV (55%) on average. One reference was measured in supercritical CO₂, and one is our slope through two measured rates. No barrier of a metal precursor, or on a nitride, was checked. As a rough test of energies, one molecule's ligand exchanges in r²SCAN+rVV10 released this share of a whole cycle's measured heat, which includes the film's condensation: 72% for Al₂O₃.", "In 97 random steps of this kind, searched with one potential, a second search with twice the tries found a path more than 0.1 eV lower, or one with no barrier, in 16, where barriers averaged 0.9 eV. Three slower ones hadn't ended, and neither search can find a mechanism that wasn't among its routes.", "On our structures, mostly of non-metals, VASP's single points repeated 133 of r²SCAN+rVV10's barriers to 0.008 eV on average (1% of their mean size), and 159 reaction energies to 0.012 eV (1%). A finer k-mesh moved such values by under 0.01 eV on average (under 1%), and by 0.17 eV at most.", "Energies are electronic ones, extrapolated to no smearing, with no zero-point, thermal or entropy terms and no spin–orbit coupling. They hold for this slab and coverage, and the slab's size wasn't varied for this case."], "reacting_bonds": {"site_and_mechanism": "at an OH bonded to one Al, with that group's own hydrogen, from a start that also touches an OH bonded to one Al (as the search began, since a pair that it drew together doesn't meet on the path)", "bonds_to_form": ["H102–N135", "Hf133–O101"], "bonds_to_break": ["O101–H102"], "pairs_that_the_search_drew_together": ["Hf133–O97"], "bonds_free_to_break_or_stay": ["Hf133–N135"]}, "outcome": "No barrier was found along this path. DFT followed it downhill to the reacted state. It starts 0.26 eV below the reactants apart, with the gas's nearest atom 2.5 Å from one of the surface's. The gas can also stay whole, as the adsorbed complex, and the barrier from that is unknown. The path's largest rise is from the path's end to the products apart.", "values": [{"quantity": "barrier from the path's start to its end", "definition": "No saddle was found, in r²SCAN+rVV10. The other methods didn't test that.", "eV": {"r²SCAN+rVV10": 0.0}}, {"quantity": "largest rise", "definition": "Each method's own largest rise from one state to a later one, between the reactants and the products, among the states that it calculated, but for the adsorbed complex. In r²SCAN+rVV10 it's from the path's end to the products apart.", "eV": {"r²SCAN+rVV10": 1.18, "HSE06-D3(BJ)": 1.07, "rev-vdW-DF2": 1.03, "RPBE": 0.0, "ωB97M-V": 1.21}, "agreement": "The slab's 4 methods with dispersion span 0.18 eV, or 15% of r²SCAN+rVV10's value.", "zero_point_term_to_add_eV": {"r²SCAN+rVV10": -0.1}}, {"quantity": "adsorption energy", "definition": "The energy of the adsorbed complex less that of the reactants apart. It's negative where the gas binds, before it reacts. Only places near the reacting sites were searched.", "eV": {"r²SCAN+rVV10": -1.39, "HSE06-D3(BJ)": -1.4, "rev-vdW-DF2": -1.11, "RPBE": 0.99, "ωB97M-V": -1.42}, "agreement": "The slab's 4 methods with dispersion agree on the sign, and span 0.31 eV, or 22% of r²SCAN+rVV10's value. RPBE, without dispersion, has the opposite sign to r²SCAN+rVV10."}, {"quantity": "reaction energy", "definition": "The energy of the products apart less that of the reactants apart. It's negative where the step releases energy. The surface after was relaxed from this path's end, and may not be in its lowest form.", "eV": {"r²SCAN+rVV10": -1.55, "HSE06-D3(BJ)": -1.7, "rev-vdW-DF2": -1.4, "RPBE": -0.44, "ωB97M-V": -1.61}, "agreement": "The slab's 4 methods with dispersion agree on the sign, and span 0.30 eV, or 19% of r²SCAN+rVV10's value. RPBE, without dispersion, has the same sign as r²SCAN+rVV10."}, {"quantity": "reaction energy to the lowest product found", "definition": "The same equation's energy, to the lowest product of a separate search over sites and conformers, which a learned potential proposed and DFT relaxed. No path to that product was calculated. This case's series take this value. Its route or site, before it relaxed: at an OH bonded to one Al, with that group's own hydrogen. In it O97 is bonded to Al85 and Hf133; Hf133 is bonded to O97, N153, N135, N162 and O101. It's the lower of the two in r²SCAN+rVV10, but in RPBE the product of the plain reaction energy lies lower.", "eV": {"r²SCAN+rVV10": -1.82, "HSE06-D3(BJ)": -1.95, "rev-vdW-DF2": -1.56, "RPBE": -0.29, "ωB97M-V": -1.95}, "agreement": "The slab's 4 methods with dispersion agree on the sign, and span 0.39 eV, or 21% of r²SCAN+rVV10's value. RPBE, without dispersion, has the same sign as r²SCAN+rVV10."}, {"quantity": "reaction energy before anything leaves", "definition": "The energy of the path's end less that of the reactants apart.", "eV": {"r²SCAN+rVV10": -2.73, "HSE06-D3(BJ)": -2.78, "rev-vdW-DF2": -2.43, "RPBE": -0.25, "ωB97M-V": -2.82}, "agreement": "The slab's 4 methods with dispersion agree on the sign, and span 0.39 eV, or 14% of r²SCAN+rVV10's value. RPBE, without dispersion, has the same sign as r²SCAN+rVV10."}, {"quantity": "desorption energy of what leaves", "definition": "The energy of the products apart less that of the path's end. It includes the surface's relaxation afterwards, and no barrier to it was searched for.", "eV": {"r²SCAN+rVV10": 1.18, "HSE06-D3(BJ)": 1.07, "rev-vdW-DF2": 1.03, "RPBE": -0.2, "ωB97M-V": 1.21}, "agreement": "The slab's 4 methods with dispersion agree on the sign, and span 0.18 eV, or 15% of r²SCAN+rVV10's value. RPBE, without dispersion, has the opposite sign to r²SCAN+rVV10.", "zero_point_term_to_add_eV": {"r²SCAN+rVV10": -0.1}}], "states": {"about": "All of these are r²SCAN+rVV10's, unless a key names another method. An atom's number is its place in the cell, and a bonded neighbour is any atom within about 1.3 times the sum of the covalent radii, which at a saddle can be a mere contact. Energies count from the surface before the step, with any arriving gas far away. Stiff vibrations are the harmonic ones above 1300 cm⁻¹, of the atoms around the reacting bonds alone. A slab's gap and edges are those of the whole thin slab at its k-points, surface states and underside included, so they aren't the material's own. Where a molecule has no bound empty level, its LUMO is a state of its box. The dipole is the whole cell's, and is positive where its positive end is on top.", "in_order": [{"state": "the surface before the step", "is": "a minimum", "lengths_Å": {"O101–H102": 0.96}, "stiff_vibrations_per_cm": [3787, 3794], "bonded_neighbours_Å": {"O97": "H98 0.96, Al85 1.73", "O101": "H102 0.96, Al87 1.73", "H102": "O101 0.96"}, "bader_charges_e": {"O97": -1.45, "O101": -1.45, "H102": 0.6}, "gap_eV": {"r²SCAN+rVV10": 5.09, "HSE06-D3(BJ)": 5.85}, "band_edges_from_the_vacuum_eV": {"r²SCAN+rVV10": {"highest_filled": -6.92, "lowest_empty": -1.84}, "HSE06-D3(BJ)": {"highest_filled": -7.52, "lowest_empty": -1.67}}, "dipole_e_Å": 0.0}, {"state": "the arriving gas", "is": "a molecule of HfC₈H₂₄N₄", "lengths_Å": {"Hf133–N135": 2.03}, "bonded_neighbours_Å": {"Hf133": "N135 2.03, N153 2.03, N162 2.04, N144 2.04", "N135": "C136 1.44, C134 1.45, Hf133 2.03"}, "bader_charges_e": {"Hf133": 2.4, "N135": -1.27}, "homo_lumo_gap_eV": {"r²SCAN+rVV10": 4.44, "HSE06-D3(BJ)": 4.79}}, {"state": "the adsorbed complex", "is": "a minimum off the path, the lowest that was found with the gas whole, which may lie at another site", "energy_eV": -1.39, "lengths_Å": {"Hf133–N135": 2.04, "Hf133–O97": 2.4, "N144–H108": 1.73}, "bonded_neighbours_Å": {"O97": "H98 0.99, Al85 1.76, Hf133 2.40", "H108": "O107 1.00", "Hf133": "N135 2.04, N153 2.05, N162 2.06, N144 2.11, O97 2.40", "N135": "C136 1.44, C134 1.44, Hf133 2.04", "N144": "C143 1.45, C145 1.46, Hf133 2.11"}, "bader_charges_e": {"O97": -1.49, "H108": 0.61, "Hf133": 2.46, "N135": -1.25, "N144": -1.25, "sum over the atoms from the gas": 0.04}, "gap_eV": {"r²SCAN+rVV10": 2.53, "HSE06-D3(BJ)": 3.28}, "dipole_e_Å": -0.14}, {"state": "the path's start", "is": "no minimum, but the point from which DFT's free relaxation began, as the potential's search placed it", "energy_eV": -0.26, "lengths_Å": {"H102–N135": 3.03, "Hf133–O101": 4.7, "O101–H102": 0.96, "Hf133–O97": 4.72, "Hf133–N135": 2.06}}, {"state": "the path's end", "is": "a minimum", "energy_eV": -2.73, "lengths_Å": {"H102–N135": 1.03, "Hf133–O101": 1.96, "O101–H102": 2.93, "Hf133–O97": 4.15, "Hf133–N135": 2.41}, "bonded_neighbours_Å": {"O97": "H98 0.97, Al85 1.74", "O101": "Al87 1.72, Hf133 1.96", "H102": "N135 1.03", "Hf133": "O101 1.96, N153 2.05, N144 2.06, N162 2.13, N135 2.41", "N135": "H102 1.03, C136 1.47, C134 1.47, Hf133 2.41"}, "bader_charges_e": {"O97": -1.46, "O101": -1.51, "H102": 0.45, "Hf133": 2.51, "N135": -1.14}, "gap_eV": {"r²SCAN+rVV10": 2.92, "HSE06-D3(BJ)": 3.71}, "dipole_e_Å": 0.16}, {"state": "the surface after the step", "is": "a minimum", "lengths_Å": {"Hf133–O101": 1.93, "Hf133–O97": 3.85}, "stiff_vibrations_per_cm": [3747], "bonded_neighbours_Å": {"O97": "H98 0.97, Al85 1.73", "O101": "Al87 1.71, Hf133 1.93", "Hf133": "O101 1.93, N153 2.02, N144 2.03, N162 2.07"}, "bader_charges_e": {"O97": -1.45, "O101": -1.5, "Hf133": 2.47}, "gap_eV": {"r²SCAN+rVV10": 3.44, "HSE06-D3(BJ)": 4.25}, "band_edges_from_the_vacuum_eV": {"r²SCAN+rVV10": {"highest_filled": -4.85, "lowest_empty": -1.41}, "HSE06-D3(BJ)": {"highest_filled": -5.47, "lowest_empty": -1.23}}, "dipole_e_Å": 0.22}, {"state": "the leaving gas", "is": "a molecule of C₂H₇N", "lengths_Å": {"H102–N135": 1.01}, "bonded_neighbours_Å": {"H102": "N135 1.01", "N135": "H102 1.01, C134 1.45, C136 1.45"}, "bader_charges_e": {"H102": 0.34, "N135": -1.03}, "homo_lumo_gap_eV": {"r²SCAN+rVV10": 5.15, "HSE06-D3(BJ)": 5.61}}]}, "structures": {"about": "Positions in Å of the reacting groups and the atoms that hold them, with the vacuum along +z. The slab is periodic in its plane, so two bonded atoms may be printed a cell apart. The minima and saddles are r²SCAN+rVV10's.", "the path's start": "Al85 -2.14 7.29 17.18; Al87 0.61 8.75 17.19; O97 -1.81 6.79 18.81; H98 -2.55 6.41 19.29; O101 1.01 8.30 18.82; H102 0.36 7.92 19.42; Hf133 -0.72 8.18 23.19; C134 -0.25 5.42 22.00; N135 0.36 6.73 22.20; C136 1.79 6.61 22.42; H137 0.20 4.89 21.15; H138 -0.13 4.78 22.89; H139 -1.32 5.52 21.79; H140 2.03 6.04 23.33; H141 2.25 7.59 22.51; H142 2.29 6.08 21.60; C143 -3.63 8.03 22.03; N144 -2.56 8.82 22.58; C145 -3.06 10.07 23.14; H146 -4.15 8.55 21.20; H147 -3.26 7.08 21.63; H148 -4.39 7.80 22.80; H149 -3.80 9.89 23.93; H150 -3.54 10.71 22.40; H151 -2.24 10.64 23.58; C152 -0.23 6.41 25.55; N153 -1.23 7.24 24.90; C154 -2.53 7.10 25.51; H155 0.75 6.53 25.07; H156 -0.49 5.34 25.50; H157 -0.11 6.67 26.61; H158 -3.26 7.73 25.01; H159 -2.88 6.06 25.46; H160 -2.51 7.38 26.58; C161 0.88 10.30 24.95; N162 0.52 9.71 23.68; C163 1.16 10.38 22.57; H164 0.40 9.77 25.77; H165 1.97 10.27 25.11; H166 0.58 11.36 25.00; H167 0.87 9.93 21.61; H168 0.89 11.45 22.53; H169 2.26 10.32 22.64", "the path's end": "Al85 -2.16 7.28 17.17; Al87 0.62 8.75 17.22; O97 -2.06 6.69 18.81; H98 -2.88 6.25 19.10; O101 0.93 8.30 18.85; H102 -1.06 6.73 20.32; Hf133 1.10 8.50 20.79; C134 -0.91 6.36 22.34; N135 -0.31 6.56 21.01; C136 0.35 5.33 20.57; H137 -1.60 5.51 22.35; H138 -0.12 6.17 23.06; H139 -1.44 7.27 22.64; H140 1.16 5.08 21.25; H141 0.78 5.47 19.58; H142 -0.34 4.48 20.52; C143 -1.82 9.46 21.09; N144 -0.49 9.50 21.64; C145 -0.42 10.38 22.78; H146 -2.17 10.46 20.79; H147 -1.87 8.82 20.20; H148 -2.57 9.07 21.81; H149 -1.05 10.02 23.61; H150 -0.76 11.39 22.54; H151 0.61 10.45 23.15; C152 3.56 6.74 21.03; N153 2.49 7.36 21.79; C154 2.64 7.18 23.21; H155 3.41 6.89 19.96; H156 3.62 5.65 21.20; H157 4.54 7.17 21.28; H158 1.84 7.69 23.75; H159 2.61 6.11 23.50; H160 3.60 7.58 23.58; C161 3.52 10.37 21.85; N162 2.36 10.21 20.99; C163 1.87 11.51 20.60; H164 3.94 9.40 22.12; H165 4.31 10.96 21.36; H166 3.27 10.90 22.78; H167 1.00 11.43 19.95; H168 1.56 12.12 21.47; H169 2.64 12.10 20.07"}, "run_times": ["search for the step's paths with the learned potential PET-MAD and D3(BJ) (169 atoms): 9,386 s on 16 vCPUs (AMD EPYC).", "first guesses at the step's saddles with the learned potential PET-MAD and D3(BJ) (169 atoms): 979 s on 16 vCPUs (AMD EPYC).", "searches for saddles and their ends with a learned potential, and not DFT, 3 runs (169 atoms): 36 to 174 s each on one shared H100.", "turning groups about their bonds, with no energies: 7 s on 4 vCPUs (AMD EPYC).", "relaxations with a learned potential, and not DFT, 2 runs (159 to 169 atoms): 32 to 90 s each on one shared H100.", "checks of the proposed structures with the learned potential PET-MAD and D3(BJ), 2 runs (169 atoms): 70 to 476 s each on 8 vCPUs (AMD EPYC).", "r²SCAN+rVV10 relaxation in our DFT code, with the learned potential PET-MAD choosing the steps, 10 runs (132 to 169 atoms): 53 to 321 s each on 16 vCPUs (AMD EPYC, Intel Xeon).", "r²SCAN+rVV10 single point in our DFT code, with a search for lower electronic states, 12 runs (132 to 169 atoms): 65 to 146 s each on 16 vCPUs (AMD EPYC, Intel Xeon).", "r²SCAN+rVV10 relaxation of a molecule in our DFT code, with the learned potential PET-MAD choosing the steps (37 atoms): 97 s on 16 vCPUs (AMD EPYC).", "r²SCAN+rVV10 single point of a molecule in our DFT code, with a search for lower electronic states (37 atoms): 53 s on 16 vCPUs (AMD EPYC).", "r²SCAN+rVV10 search for saddles and their ends in our DFT code, with the learned potential PET-MAD choosing the steps (169 atoms): 2,898 s on 16 vCPUs (AMD EPYC).", "search for the lowest product with the learned potential PET-MAD and D3(BJ) (169 atoms): 1,000 s on 16 vCPUs (AMD EPYC).", "r²SCAN+rVV10 relaxation of a molecule in our DFT code, with the learned potential PET-MAD choosing the steps, 2 runs (10 atoms): 21 to 32 s each on 8 vCPUs (AMD EPYC).", "r²SCAN+rVV10 single point of a molecule in our DFT code, with a search for lower electronic states, 2 runs (10 atoms): 19 to 34 s each on 8 vCPUs (AMD EPYC).", "rev-vdW-DF2 single point in our DFT code, with a search for lower electronic states, 2 runs (132 to 159 atoms): 45 to 54 s each on 16 vCPUs (AMD EPYC).", "RPBE single point in our DFT code, with a search for lower electronic states, 2 runs (132 to 159 atoms): 27 to 47 s each on 16 vCPUs (AMD EPYC).", "HSE06-D3(BJ) single point in our DFT code, with a search for lower electronic states, 2 runs (132 to 159 atoms): 13 to 16 s each on one H200.", "ωB97M-V single point in our DFT code, with a search for lower electronic states, 2 runs (132 to 159 atoms): 22 to 26 s each on one H200.", "rev-vdW-DF2 single point of a molecule in our DFT code, with a search for lower electronic states (37 atoms): 39 s on 16 vCPUs (AMD EPYC).", "RPBE single point of a molecule in our DFT code, with a search for lower electronic states (37 atoms): 22 s on 16 vCPUs (AMD EPYC).", "HSE06-D3(BJ) single point of a molecule in our DFT code, with a search for lower electronic states (37 atoms): 14 s on one H200.", "ωB97M-V single point of a molecule in our DFT code, with a search for lower electronic states (37 atoms): 29 s on one H200.", "rev-vdW-DF2 single point of a molecule in our DFT code, with a search for lower electronic states (10 atoms): 15 s on 8 vCPUs (AMD EPYC).", "RPBE single point of a molecule in our DFT code, with a search for lower electronic states (10 atoms): 8 s on 8 vCPUs (AMD EPYC).", "HSE06-D3(BJ) single point of a molecule in our DFT code, with a search for lower electronic states (10 atoms): 19 s on 8 vCPUs (AMD EPYC).", "ωB97M-V single point of a molecule in our DFT code, with a search for lower electronic states (10 atoms): 45 s on 8 vCPUs (AMD EPYC).", "rev-vdW-DF2 single points on 3 structures in our DFT code, with a search for lower electronic states (169 atoms): 507 s on 16 vCPUs (Intel Xeon).", "RPBE single points on 3 structures in our DFT code, with a search for lower electronic states (169 atoms): 159 s on 16 vCPUs (AMD EPYC).", "HSE06-D3(BJ) single points on 3 structures in our DFT code, with a search for lower electronic states (169 atoms): 37 s on one H200.", "ωB97M-V single points on 3 structures in our DFT code, with a search for lower electronic states (169 atoms): 80 s on one H200.", "r²SCAN+rVV10 force constants by finite differences in our DFT code, 5 runs (37 to 169 atoms): 258 to 1,057 s each on 16 vCPUs (AMD EPYC).", "r²SCAN+rVV10 force constants by finite differences in our DFT code (10 atoms): 179 s on 8 vCPUs (AMD EPYC)."]}